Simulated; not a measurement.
{"formula": "Cu3Ag", "space_group": "C2/m", "property": "plasma frequency and Fermi velocity", "method": {"name": "r²SCAN", "program": "The DFT code and BoltzTraP2 26.3.1", "known_error": "In our tests on 28 metals, its plasma frequencies missed the measured ones by 13% in the median and were mostly too high, most of all in the magnets Fe and FeSn, at 1.7 and 2.6 times the measured."}, "notes": ["BoltzTraP2 interpolated the bands from 12403 irreducible k-points. The sums over the Fermi surface are at 300 K, without spin–orbit coupling. The plasma frequency is Drude's, unscreened. All electrons are taken to have one mean free path λ, which isn't calculated. Correlations that make electrons heavier are left out."], "caution": "The crystal's structure or ground state is in some doubt; see the notes after the results.", "values": {"plasma_frequency_eV": 8.28, "rms_fermi_velocity_1e5_m_per_s": 11.0, "resistivity_times_mean_free_path_1e-16_ohm_m2": 8.17, "lowest_plasma_frequency_eV": 7.95, "highest_plasma_frequency_eV": 8.62, "resistivity_times_mean_free_path_along_best_axis_1e-16_ohm_m2": 7.59, "resistivity_times_mean_free_path_along_worst_axis_1e-16_ohm_m2": 8.75}, "structure": {"cell": {"a": 9.142, "b": 5.298, "c": 4.538, "beta": 109.49}, "sites": [["Cu", "4i", 0.1198, 0, 0.238], ["Cu", "8j", 0.1237, 0.2398, 0.7546], ["Ag", "4i", 0.3709, 0, 0.7337]], "relaxed_in": "r²SCAN", "starting_structure": "a calculated one from the Open Quantum Materials Database"}, "ground_state": {"method": "r²SCAN", "program": "dft", "energy_above_hull_meV_per_atom": 95, "magnetic_order": "none"}, "notes_on_the_results": {"notes": ["The plasma frequency is 8.62 eV at 9° from the normal to the ab plane, 8.24 along b and 7.95 at 9° from a, with a root mean square of 8.28. On their own k-mesh, these sums have 0.28 states per eV and atom at the Fermi level.", "The resistivity times λ is 7.59 × 10⁻¹⁶ Ω m² at 8° from the normal to the ab plane, 8.25 along b and 8.75 at 8° from a, with a harmonic mean of 8.17.", "The remaining notes are on the crystal's structure and ground state.", "Another structure of this formula, one from OQMD in space group P4/nmm, lies 37 meV per atom below the crystal."]}, "run_times": {"this_property": ["r²SCAN single point with band energies, 26 runs (8 atoms, 432 k-points): from 6 s (bands at 208 k-points) to 46 s (bands at 730 k-points) on 16 vCPUs, summing to 9.4 min.", "BoltzTraP2, band interpolation and Boltzmann transport, 3 runs (8 atoms): from 12 s (4 bands, 208 irreducible k-points) to 14 s (4 bands, 1,459 irreducible k-points) on 4 vCPUs (Intel Xeon), summing to 38 s.", "BoltzTraP2, band interpolation and Boltzmann transport, 2 runs (8 atoms, 5 bands): 44 s (4,226 irreducible k-points) and 7.0 min (12,403 irreducible k-points) on 32 vCPUs (Intel Xeon).", "Together these used 6.7 vCPU-hours."]}}